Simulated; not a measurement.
{"formula": "Li2MnF6", "space_group": "P-3m1", "property": "Raman spectrum", "method": {"name": "harmonic modes at Γ, from force constants by displacements in r²SCAN+U, and Raman tensors by perturbation theory in PBEsol, with Placzek's formula for a powder's areas at 532 nm and 300 K, off resonance", "program": "The DFT code, with our own scripts for the modes, their symmetries and their areas", "known_error": "In our tests on 11 magnets with a gap, ten of them with a U, half of 62 measured Raman lines were met within 1.2%, and nine in ten within 3.8%."}, "notes": ["Strongest means of largest area. Widths aren't calculated, and a narrow line may stand taller.", "At third order the DFT code takes a magnet only in a GGA without a U, whose gap is usually far too narrow, and the response may then be several times too large. So the lines' areas, the permittivity and any longitudinal frequency are unsettled, and nothing that rests on them counts as a value.", "Only a few kinds of bond are examined in naming a mode's motion, so it may also stretch others.", "Scattering by magnons is left out.", "The remaining notes are on the crystal's structure and ground state.", "In our tests on five chlorides and bromides, the gap in r²SCAN with a U was up to 1.5 eV too narrow. We have tested no fluoride, whose gap may be several eV too narrow.", "r²SCAN+U can choose the wrong magnetic order, or give one to a crystal that really has none."], "caution": "Some of these results are doubtful; see the notes after them.", "values": {"lines_allowed_by_symmetry": 21, "strongest_line_cm-1": null, "strongest_line_percent_of_area": null, "strongest_line_efficiency_1e-9_per_cm_per_sr": null, "total_efficiency_1e-9_per_cm_per_sr": null, "lines": [{"frequency_cm-1": 113, "symmetry": "A1g", "area_percent_of_strongest": null, "kinetic_energy_and_motion": "F 73%, Mn 27%; shifts MnF₆ groups"}, {"frequency_cm-1": 126, "symmetry": "Eg", "area_percent_of_strongest": null, "kinetic_energy_and_motion": "F 67%, Mn 25%; shifts MnF₆ groups"}, {"frequency_cm-1": 138, "symmetry": "Eg", "area_percent_of_strongest": null, "kinetic_energy_and_motion": "F 73%; turns MnF₆ groups"}, {"frequency_cm-1": 170, "symmetry": "Eg", "area_percent_of_strongest": null, "kinetic_energy_and_motion": "F 97%; turns MnF₆ groups"}, {"frequency_cm-1": 214, "symmetry": "Eg", "area_percent_of_strongest": null, "kinetic_energy_and_motion": "Li 73%, F 25%"}, {"frequency_cm-1": 277, "symmetry": "Eg", "area_percent_of_strongest": null, "kinetic_energy_and_motion": "F 99%; bends MnF₆ groups"}, {"frequency_cm-1": 293, "symmetry": "Eg", "area_percent_of_strongest": null, "kinetic_energy_and_motion": "F 77%, Li 23%; bends MnF₆ groups"}, {"frequency_cm-1": 312, "symmetry": "A1g", "area_percent_of_strongest": null, "kinetic_energy_and_motion": "F 75%, Mn 23%; bends MnF₆ groups"}, {"frequency_cm-1": 323, "symmetry": "A1g", "area_percent_of_strongest": null, "kinetic_energy_and_motion": "F 93%; bends MnF₆ groups"}, {"frequency_cm-1": 330, "symmetry": "Eg", "area_percent_of_strongest": null, "kinetic_energy_and_motion": "F 88%; bends MnF₆ groups"}, {"frequency_cm-1": 334, "symmetry": "A1g", "area_percent_of_strongest": null, "kinetic_energy_and_motion": "F 99%; bends MnF₆ groups"}, {"frequency_cm-1": 338, "symmetry": "Eg", "area_percent_of_strongest": null, "kinetic_energy_and_motion": "F 77%; bends MnF₆ groups"}, {"frequency_cm-1": 358, "symmetry": "Eg", "area_percent_of_strongest": null, "kinetic_energy_and_motion": "Li 57%, F 41%"}, {"frequency_cm-1": 458, "symmetry": "Eg", "area_percent_of_strongest": null, "kinetic_energy_and_motion": "Li 83%, F 16%"}, {"frequency_cm-1": 501, "symmetry": "Eg", "area_percent_of_strongest": null, "kinetic_energy_and_motion": "F 95%; stretches Mn–F antisymmetrically"}, {"frequency_cm-1": 521, "symmetry": "A1g", "area_percent_of_strongest": null, "kinetic_energy_and_motion": "Li 59%, F 26%"}, {"frequency_cm-1": 525, "symmetry": "Eg", "area_percent_of_strongest": null, "kinetic_energy_and_motion": "F 95%; stretches Mn–F antisymmetrically"}, {"frequency_cm-1": 572, "symmetry": "A1g", "area_percent_of_strongest": null, "kinetic_energy_and_motion": "F 71%, Mn 21%; stretches Mn–F"}, {"frequency_cm-1": 603, "symmetry": "A1g", "area_percent_of_strongest": null, "kinetic_energy_and_motion": "F 98%; stretches Mn–F symmetrically"}, {"frequency_cm-1": 628, "symmetry": "A1g", "area_percent_of_strongest": null, "kinetic_energy_and_motion": "F 64%, Li 29%; stretches Mn–F"}, {"frequency_cm-1": 660, "symmetry": "Eg", "area_percent_of_strongest": null, "kinetic_energy_and_motion": "F 51%, Mn 43%; stretches Mn–F antisymmetrically"}], "optical_modes_by_where_symmetry_allows_them": {"Raman": "8A1g + 13Eg", "infrared": "9A2u + 13Eu", "neither Raman nor infrared": "4A1u + 5A2g"}, "mean_electronic_permittivity_in_PBEsol": null}, "structure": {"cell": {"a": 8.462, "c": 4.376}, "sites": [["Li", "6g", 0.3429, 0, 0], ["Mn", "1a", 0, 0, 0], ["Mn", "2d", "1/3", "2/3", 0.492], ["F", "6i", 0.105, 0.895, 0.2182], ["F", "6i", 0.232, 0.768, 0.7281], ["F", "6i", 0.4354, 0.5646, 0.2517]], "relaxed_in": "r²SCAN+U (U = 1.7 eV on Mn)", "starting_structure": "a calculated one from the Materials Project"}, "ground_state": {"method": "r²SCAN+U", "program": "dft", "energy_above_hull_meV_per_atom": 32, "magnetic_order": "ferromagnetic", "kind_of_order_is_decided_in_this_method": false}, "notes_on_the_results": {"notes": ["By the unsettled areas, the line of largest area, at 603 cm⁻¹ and of symmetry A1g, has an efficiency of 203 × 10⁻⁹ per cm and steradian, and 41% of the area of all the lines. Together, they have 495 × 10⁻⁹ per cm and steradian.", "In the vibration at 603 cm⁻¹, with the largest move of an atom taken as 0.1 Å, the first-order changes of length include +0.03 to +0.10 Å for Mn–F (1.81 to 1.83 Å long) and −0.04 to 0.00 Å for Li–F (1.97 to 2.08 Å long, and changing most at 2.08).", "For the three strongest lines by the unsettled areas, the sites with at least 15% of the kinetic energy are: F1 (64%) and F2 (24%) in the A1g line at 603 cm⁻¹; F2 (51%) and F3 (41%) in the Eg line at 501 cm⁻¹; F1 (68%) and F3 (17%) in the Eg line at 330 cm⁻¹. An element's sites are numbered in the structure's order.", "With a least direct gap of only 2.32 eV in PBEsol, the Raman strengths are rough, and in our test a gap of 1.2 eV gave ZnO the wrong strongest line. They grow fast as a gap narrows, so any error in the gap shows in them, and a laser of 2.33 eV that is near the real gap, or above it, gives other strengths, by resonance.", "A separate calculation of its harmonic spectrum, by frozen waves, found no imaginary mode at its own wavevectors.", "The remaining notes are on the crystal's structure and ground state.", "The crystal lies 32 meV per atom above another structure of this formula, one from the Materials Project in space group P4_2/mnm.", "The magnetic order is undecided, since the lowest states are too close to rank with confidence.", "The gap depends on the order: in r²SCAN+U and on the same k-points, another state, with opposed spins and no net moment, has a gap that is 0.21 eV wider."]}, "run_times": {"this_property": ["r²SCAN+U finite-difference Γ-point phonons with their ground state (27 atoms, 36 k-points, spin-polarised): 3.5 min on 16 vCPUs (AMD EPYC).", "PBEsol single point, 2 runs (27 atoms, 36 k-points, spin-polarised): 12 to 14 s each on 4 vCPUs (Intel Xeon).", "PBEsol single point (27 atoms, 180 k-points, spin-polarised): 11 s on 16 vCPUs (Intel Xeon).", "PBEsol DFPT Raman tensors and χ⁽²⁾ with their ground state (27 atoms, 54 k-points, 96-point k-mesh for the field's response in a reduced basis, spin-polarised): 37 min on 16 vCPUs (Intel Xeon).", "PBEsol single point with band energies, 2 runs (27 atoms, 180 k-points, spin-polarised): 14 s (bands at 16 k-points) and 15 s (bands at 67 k-points) on 16 vCPUs (Intel Xeon).", "Together these used 11 vCPU-hours."]}}